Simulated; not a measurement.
{"formula": "Fe2ZrGa", "space_group": "Pmma", "property": "Bader charges", "method": {"name": "r²SCAN, with Bader's analysis of the density", "program": "our DFT code", "known_error": "In our tests on over 100 crystals, our DFT code's and VASP's mean charges of an element differed by 0.01 e in the median, and by about 0.3 e at most, in perchlorates, where our DFT code's match a calculation with all the electrons."}, "notes": ["Sites are numbered by element in the order of the structure's list, and are given only where an element's atoms differ by 0.05 e or more.", "A Bader charge is not an oxidation state: in a salt it's usually smaller, and in an alloy it also counts how the atoms share the space.", "Our own script averages the atoms' charges, and gives any maximum of the density on a bond between two like atoms of a non-metal or metalloid to those atoms.", "Electrons between the atoms, as in an electride, count as an atom's unless the density has a maximum there.", "The remaining notes are on the crystal's structure and ground state.", "r²SCAN puts the magnetic metals Cr, Fe and Co too low in energy beside many of their compounds, so one that has been made can seem unstable, most of all where that element is among its competing phases.", "r²SCAN can give a metal moments that are too large, or that the real one lacks, and can choose the wrong order."], "structure": {"cell": {"a": 4.793, "b": 3.951, "c": 6.434}, "sites": [["Fe", "2a", 0, 0, 0], ["Fe", "2f", 0.25, 0.5, 0.1145], ["Zr", "2f", 0.25, 0.5, 0.689], ["Ga", "2e", 0.25, 0, 0.3554]], "relaxed_in": "r²SCAN", "starting_structure": "a calculated one from the Alexandria database"}, "values": {"mean_charges_e": {"Fe": -0.36, "Zr": 1.39, "Ga": -0.67}, "charges_of_unlike_sites_e": {"Fe1": -0.23, "Fe2": -0.48}, "mean_basin_volumes_Å3": {"Fe": 13.3, "Zr": 15.4, "Ga": 18.9}}, "ground_state": {"method": "r²SCAN", "program": "our DFT code", "energy_above_hull_meV_per_atom": 107, "magnetic_order": "antiferromagnetic"}, "run_times": {"this_property": ["Our DFT code, r²SCAN single point with Bader charges (16 atoms, 378 k-points, spin-polarised): 29 s on 16 vCPUs (AMD EPYC)."]}}